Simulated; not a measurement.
{"formula": "Ag2TiSnS4", "space_group": "Pmn2_1", "property": "Bader charges", "method": {"name": "r²SCAN, with Bader's analysis of the density", "program": "our DFT code", "known_error": "In our tests on over 100 crystals, our DFT code's and VASP's mean charges of an element differed by 0.01 e in the median, and by about 0.3 e at most, in perchlorates, where our DFT code's match a calculation with all the electrons."}, "notes": ["A Bader charge is not an oxidation state: in a salt it's usually smaller, and in an alloy it also counts how the atoms share the space.", "Our own script averages the atoms' charges, and gives any maximum of the density on a bond between two like atoms of a non-metal or metalloid to those atoms.", "The values leave out spin–orbit coupling.", "The remaining notes are on the crystal's structure and ground state.", "r²SCAN puts Cu's and Ag's filled d levels too high, so such a compound's gap is typically 0.6 to 1.1 eV too narrow, and can close."], "values": {"mean_charges_e": {"Ag": 0.46, "Ti": 1.78, "Sn": 1.13, "S": -0.96}, "mean_basin_volumes_Å3": {"Ag": 21.8, "Ti": 10.5, "Sn": 25.2, "S": 28.0}}, "structure": {"cell": {"a": 9.053, "b": 6.612, "c": 6.393}, "sites": [["Ag", "4b", 0.2527, 0.1995, 0], ["Ti", "2a", 0, 0.6622, 0.0112], ["Sn", "2a", 0, 0.2623, 0.4764], ["S", "2a", 0, 0.3382, 0.8866], ["S", "2a", 0, 0.6463, 0.3752], ["S", "4b", 0.2017, 0.8254, 0.8952]], "relaxed_in": "r²SCAN", "starting_structure": "a calculated one from the Alexandria database"}, "ground_state": {"method": "r²SCAN", "program": "our DFT code", "energy_above_hull_meV_per_atom": 68, "magnetic_order": "none"}, "run_times": {"this_property": ["Our DFT code, r²SCAN single point with Bader charges (16 atoms, 96 k-points): 41 s on 4 vCPUs (AMD EPYC)."]}}